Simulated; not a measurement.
{"formula": "Na3SbO3", "space_group": "I-43m", "property": "point defect", "of": {"defect": "Na vacancy"}, "method": {"name": "HSE06 supercell at one k-point, with the atoms held where r²SCAN left them after a search in PBEsol, and corrected for its size", "program": "VASP 6.6.1, with our DFT code for the band gap and the permittivities, and pydefect 0.10.1 for the correction", "known_error": "This sort of defect wasn't checked systematically, but donors' levels deeper than 0.1 eV were 0.3 eV from measured ones on average, and anion vacancies' 0.5 eV; it binds localised holes less deeply than our study in r²SCAN, by up to 2 eV in the widest gaps."}, "notes": ["The remaining notes are on the crystal's structure and ground state.", "The gap in r²SCAN is typically 20 to 30% too narrow, by our tests."], "caution": "Some of these results are doubtful; see the notes after them.", "structure": {"cell": {"a": 9.465}, "sites": [["Na", "24g", 0.1216, 0.1216, 0.3972], ["Sb", "8c", 0.3547, 0.3547, 0.3547], ["O", "24g", 0.1304, 0.1304, 0.6486]], "relaxed_in": "r²SCAN", "starting_structure": "a calculated one from the Materials Project"}, "values": {"host_band_gap_eV": 4.08, "stable_charges": [0, -1], "further_charges_may_be_stable": true, "transition_levels": [{"charges": "0/-1", "above_valence_band_eV": 0.73, "below_conduction_band_eV": 3.35}]}, "ground_state": {"method": "r²SCAN", "program": "our DFT code", "energy_above_hull_meV_per_atom": 0, "magnetic_order": "none"}, "notes_on_the_results": {"notes": ["Charges from +3 to −1 were calculated, in a supercell of 56 atoms whose images lie 9.5 Å apart. There, at one mean-value k-point, away from Γ, VASP relaxed 14 defect structures with PBEsol, and then, with r²SCAN, the best at each charge that the defect held. A relaxation stops, often at its first step in the second functional, once it is predicted to gain under 4 meV more in the first or 8 meV in the second, and that gain is counted. One that runs out of steps may have up to 50 meV left. The size correction (after Kumagai and Oba) uses a static permittivity of 6.5.", "VASP then ran HSE06 on two of the defect's structures and on the perfect cell, with the atoms held. Those are the states that were stable in r²SCAN or might become so, and the hybrid hasn't tested any other charge. The valence-band top is the perfect cell's highest level, moved by r²SCAN's step from its k-point to the true top, and the gap of 4.1 eV is HSE06's by our DFT code. These values leave out spin–orbit coupling, which narrows the ground state's gap by 0.05 eV.", "As the Fermi level rises through the gap, the defect's charge goes from 0 to −1. (0/−1) lies 0.73 eV above the valence-band top and 3.35 eV below the conduction-band bottom. No positive state was found to be stable in the gap (but no starting structure put a second hole into the first one's distortion).", "Counting from the valence-band top, the study from r²SCAN's energies, in the same gap, has (0/−1) at 1.24 eV. That study's energy at a charge of 0 isn't plain r²SCAN's, whose self-interaction tends to spread a carrier. The trapped hole's energy is taken from its orbital, as calculated in the same structure without that carrier.", "At a charge of −1, its 5 nearest O (at first 2.38 to 2.43 Å away) move about 0.15 Å outwards. At a charge of 0, with one unpaired electron and 83% of the atoms' spin on one Sb and three O, its 5 nearest O (at first 2.38 to 2.43 Å away) move about 0.15 Å outwards.", "With self-interaction taken out, the study in r²SCAN traps a hole 1.24 eV from the valence-band top, at a charge of 0. Methods can differ by half an eV or more on such a carrier, even on one structure.", "HSE06 often makes so wide a gap too narrow, by a few tenths of an eV or, in the widest, by over 2 eV, so levels may lie further from one edge or both than is given, and one just inside the true gap may be missed."]}, "run_times": {"this_property": ["Our DFT code, HSE06 single point with band energies (28 atoms, 3×3×3 k-mesh, bands at 2 k-points): 69 s on 16 vCPUs (AMD EPYC).", "Our DFT code, r²SCAN single point with band energies (28 atoms, 4×4×4 k-mesh, bands at 4 k-points): 17 s on 4 vCPUs (AMD EPYC).", "Our DFT code, r²SCAN DFPT Γ-point phonons, permittivity and Born charges with their ground state (28 atoms, 3×3×3 k-mesh, further k-points of its own for the field's response): 50 s on 16 vCPUs (AMD EPYC).", "pydefect, finite-size charge corrections, 24 runs: 2 to 4 s each on 4 vCPUs, summing to 66 s.", "Its runs, timed or not, include those on the perfect crystal, and the semilocal search for the defect's structures."]}}